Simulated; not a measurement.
{"formula": "Sm4N2S3", "space_group": "C2/m", "property": "effective masses", "method": {"name": "r²SCAN without spin–orbit coupling or phonons, as the bare bands' conductivity masses, averaged over each edge's carriers at 300 K", "program": "Our DFT code and BoltzTraP2 26.3.1", "known_error": "We have no test with 4f electrons in the core, and in our tests against HSE06 with spin–orbit coupling, r²SCAN's mean masses were 8% off for the electrons of 12 semiconductors and 13% off for the holes of nine, which were mostly too light."}, "notes": ["A carrier's mass is the harmonic mean over directions.", "The distance to the next band is the least at one k-point, among the states within 0.1 eV of the edge.", "Real 4f levels, which are left out, can lie within the gap, and then take the place of a band edge.", "Coordinates of k are in the reciprocal axes of the conventional cell.", "The remaining notes are on the crystal's structure and ground state.", "Sm is calculated as trivalent, with its 4f electrons held in the core, so their moment and levels are left out. Its PAW file is pslibrary's, regenerated with an added f projector that was set by agreement with VASP.", "The gap in r²SCAN is typically 20 to 30% too narrow, by our tests."], "caution": "The crystal's structure or ground state is in some doubt; see the notes after the results.", "structure": {"cell": {"a": 13.246, "b": 3.927, "c": 10.137, "beta": 128.82}, "sites": [["Sm", "4i", 0.2439, 0, 0.3529], ["Sm", "4i", 0.4367, 0, 0.1441], ["N", "4i", 0.3543, 0, 0.6397], ["S", "2a", 0, 0, 0], ["S", "4i", 0.1698, 0, 0.781]], "relaxed_in": "r²SCAN", "starting_structure": "a measured one from the Crystallography Open Database"}, "values": {"electron_mass_mₑ": 1.1, "electron_masses_by_direction_mₑ": {"along b": 0.46, "at 8° from a": 2.2, "at 8° from the normal to the ab plane": 6.4}, "electron_density_of_states_mass_mₑ": 2.0, "effective_density_of_conduction_states_at_300_K_per_cm3": 7.3e+19, "conduction_bottom_at": "zone-boundary point k = (1, 0, 0)", "distance_to_the_next_conduction_band_eV": 1.07, "hole_mass_mₑ": 0.83, "hole_masses_by_direction_mₑ": {"at 10° from the normal to the ab plane": 0.39, "along b": 1.3, "at 10° from a": 4.2}, "hole_density_of_states_mass_mₑ": 1.2, "effective_density_of_valence_states_at_300_K_per_cm3": 3.2e+19, "valence_top_at": "zone-boundary point k = (1, 0, −0.5)", "distance_to_the_next_valence_band_eV": 0.71}, "ground_state": {"method": "r²SCAN", "program": "our DFT code", "energy_above_hull_meV_per_atom": 0, "magnetic_order_without_4f_moments": "none"}, "notes_on_the_results": {"notes": ["The remaining notes are on the crystal's structure and ground state.", "Learned potentials relaxed some other structures of this formula and put them higher, and DFT didn't calculate them, so one may still be lower."]}, "run_times": {"this_property": ["Our DFT code, r²SCAN single point with band energies, 2 runs (9 atoms, 48 k-points): 8 s (bands at 1 k-point) and 17 s (bands at 88 k-points) on 4 vCPUs (AMD EPYC).", "Our DFT code, r²SCAN single point with band energies, 4 runs (9 atoms, 48 k-points): from 7 s (bands at 273 k-points) to 9 s (bands at 320 k-points) on 16 vCPUs (AMD EPYC), summing to 31 s.", "BoltzTraP2, band interpolation and Boltzmann transport (9 atoms, 3 bands, 589 irreducible k-points): 6 s on 4 vCPUs (Intel Xeon).", "Together these used 10 vCPU-minutes."]}}